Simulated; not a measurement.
{"formula": "PaO(OH)Se", "space_group": "P2_1/m", "property": "relaxed structure and formation energy", "method": {"name": "r²SCAN", "program": "dft", "known_error": "On compounds of Pa to Cm in our tests, with or without rVV10, it missed over 50 measured formation enthalpies by 0.07 to 0.08 eV per atom and 147 volumes by 2.2% on average. Its competing phases and elements may have used any of our builds. Put on one zero, their energies agreed within 0.13 meV per atom in nine of ten, but about one magnetic run in fifty ended in another state."}, "notes": ["The values with spin–orbit coupling rest on a further run, with no atom moved. All the others leave it out. With Pa to Cm we haven't tested the coupling's effect on the formation energy against measurement, and it can differ much between functionals and between programs.", "The hull is built from a list of measured and predicted phases of these elements, in the same method. Most of those were relaxed by a learned potential and then loosely by DFT, which in a few left the potential's cell as it was.", "In our tests the cohesive energies of Th to Cm missed by up to 1 eV per atom.", "The formation energy leaves out zero-point energy, which matters with so much hydrogen.", "A label such as O1 counts that element's sites, in the structure's order.", "Our list of phases has no other structure of this formula, so none was compared.", "Few compounds of Pa have been made, so a missing competing phase is likelier than usual.", "Protactinium has no stable isotope, so this crystal is radioactive.", "Its two gaps alone don't show whether spin–orbit coupling has inverted the bands.", "Where empty 5f levels set the gap, that in r²SCAN can be far narrower than a hybrid functional's, and we haven't tested it against measurement.", "With spin–orbit coupling a gap in r²SCAN is usually too narrow, unless the bands are inverted, so it needn't be nearer the real one than the gap without."], "caution": "Some of these results are doubtful; see the notes after them.", "structure": {"cell": {"a": 5.473, "b": 3.729, "c": 6.79, "beta": 101.69}, "sites": [["Pa", "2e", 0.1743, 0.25, 0.2187], ["O", "2e", 0.0628, 0.25, 0.8857], ["O", "2e", 0.6088, 0.25, 0.8685], ["H", "2e", 0.428, 0.25, 0.8278], ["Se", "2e", 0.7364, 0.25, 0.4332]], "relaxed_in": "r²SCAN", "before_relaxation": {"source": "a calculated one from the Alexandria database", "space_group": "P2_1/m", "cell": {"a": 5.509, "b": 3.716, "c": 6.89, "beta": 101.71}, "sites": [["Pa", "2e", 0.172, 0.25, 0.2191], ["O", "2e", 0.0637, 0.25, 0.8847], ["O", "2e", 0.6069, 0.25, 0.863], ["H", "2e", 0.4249, 0.25, 0.8225], ["Se", "2e", 0.738, 0.25, 0.4362]]}}, "values": {"formation_energy_eV_per_atom": -2.335, "energy_above_hull_meV_per_atom": 58, "cohesive_energy_eV_per_atom": 5.72, "band_gap_eV": 0.55, "gap_is_direct": false, "least_direct_gap_eV": 0.7, "density_g_per_cm3": 8.39, "volume_Å3_per_atom": 13.57, "magnetic_order": "none", "formation_energy_with_spin_orbit_eV_per_atom": -2.351, "band_gap_with_spin_orbit_eV": 0.3, "least_direct_gap_with_spin_orbit_eV": 0.45, "dimensions_of_bonding": 3, "is_polar": false, "nearest_neighbours_Å": {"O–H": 0.97, "Pa–O": 2.22, "H–Se": 2.6}, "neighbours": {"Pa": "5 O (1 at 2.22, 2 at 2.30 and 2 at 2.35 Å) and 4 Se (2 at 2.97, 1 at 3.05 and 1 at 3.13 Å)", "O1": "1 H at 2.11 Å (bonded to another atom) and 3 Pa (1 at 2.22 and 2 at 2.30 Å)", "O2": "1 H at 0.97 Å and 2 Pa at 2.35 Å (Pa–O–Pa 105°)", "H": "1 O at 0.97 Å, facing 1 O at 2.11 Å (O–H···O 153°)", "Se": "2 H at 2.60 Å (bonded to other atoms) and 4 Pa (2 at 2.97, 1 at 3.05 and 1 at 3.13 Å)"}, "shortest_distances_of_other_pairs_Å": {"Pa–Pa": 3.69}, "lowest_mixture_of_other_formulas": [{"formula": "Pa2O4Se", "space_group": "R-3m", "share_of_atoms": 0.7, "formation_energy_eV_per_atom": -3.412, "structure_is_from": "Alexandria"}, {"formula": "H2Se", "space_group": "Pbcm", "share_of_atoms": 0.3, "formation_energy_eV_per_atom": -0.017, "structure_is_by_analogy": true}], "energy_above_that_mixture_meV_per_atom": 58}, "notes_on_the_results": {"notes": ["DFT reaches this structure both by itself and after a learned potential has taken the relaxation's first steps. No distortion of lower symmetry was looked for, except any that an order of spins or orbitals brings, so the crystal may be unstable against one.", "With a gap as narrow as this crystal's, r²SCAN can put the wrong valley lowest, as it does in Ge.", "Through its 5 O and 4 Se, Pa shares faces with 2 Pa, edges with 6 Pa, and corners with 2 Pa.", "The formation energy is relative to tetragonal Pa, O₂ molecules, H₂ molecules and trigonal Se.", "No moments survive from a start with parallel spins.", "The band gap is indirect, from the zone-boundary point k = (0, 0, 0.5) to a point near k = (0.29, 0.41, 0.05). The least direct gap lies at the zone-boundary point k = (0, 0, 0.5). Here k is in the reciprocal axes of the conventional cell."]}, "run_times": {"relaxation_and_ground_state": ["The learned potential PET-MAD, first guess at the structure, which DFT may not use (10 atoms): 12 s on 4 vCPUs (Intel Xeon).", "r²SCAN single point, 6 runs (10 atoms): from 14 s (60 k-points, spin-polarised) to 52 s (384 k-points) on 4 vCPUs (Intel Xeon), summing to 3.0 min.", "r²SCAN relaxation (10 atoms, 144 k-points, 9 steps): 8 s on 16 vCPUs (AMD EPYC).", "r²SCAN relaxation (10 atoms, 60 k-points, 6 steps): 23 s on 4 vCPUs (Intel Xeon).", "r²SCAN single point with band energies (10 atoms, 180 k-points, bands at 256 k-points): 15 s on 16 vCPUs (Intel Xeon).", "r²SCAN single point with band energies (10 atoms, 180 k-points, bands at 35 k-points): 15 s on 4 vCPUs (Intel Xeon).", "r²SCAN+SOC single point with band energies, 2 runs (10 atoms, 80 k-points): 9 s (bands at 14 k-points) and 13 s (with a search for the band edges over many further k-points) on 16 vCPUs (Intel Xeon).", "Together these used 27 vCPU-minutes."]}}